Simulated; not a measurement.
{"formula": "Ti3Cu3O", "space_group": "Fd-3m", "property": "a calculation that gave no result", "of": {"calculation": "a search for hops in a learned potential", "settings": {"ion": "Cu", "by": "interstitial"}}, "method": {"name": "a search for hops in a learned potential, for the crystal as relaxed in r²SCAN", "program": "UPET 0.3.1, and the DFT code"}, "notes": ["The remaining notes are on the crystal's structure and ground state.", "r²SCAN binds monovalent Cu in oxides too weakly against divalent Cu and the metal, by about 0.1 eV for each Cu atom in our test against measurement. So it makes Cu₂O unstable against CuO and Cu, though the real one is stable."], "caution": "The crystal's structure or ground state is in some doubt; see the notes after the results.", "structure": {"origin_choice": 2, "cell": {"a": 11.167}, "sites": [["Ti", "48f", 0.4389, 0.125, 0.125], ["Cu", "16c", 0, 0, 0], ["Cu", "32e", 0.2087, 0.2087, 0.2087], ["O", "16d", 0.5, 0.5, 0.5]], "relaxed_in": "r²SCAN", "starting_structure": "a measured one from the Crystallography Open Database"}, "ground_state": {"method": "r²SCAN", "program": "dft", "energy_above_hull_meV_per_atom": 5, "magnetic_order": "ferromagnetic"}, "notes_on_the_results": {"notes": ["No barrier is given for interstitial Cu, since the search in the learned potential failed to reach the saddle of a hop that may decide the barrier. So DFT had no sound path to calculate. The search ran in the learned potential PET-OMat, in a supercell of 112 atoms that repeats every 11.2 Å, with the crystal's lattice held. The interstitial and its saddles were then relaxed again in a cell of 224 atoms (15.8 Å), whose energies are given. The interstitial can rest in several forms. Form A is at (0.12, 0.12, 0.32), with 1 Ti at 2.17 Å, 4 more Ti at 2.80 to 2.88 Å and 2 O at 2.95 Å. Form B, which is 0.91 eV higher, is at (0.10, 0.10, 0.60), with 1 O at 2.07 Å and 6 Ti at 2.30 to 2.51 Å. Form C, which is 1.39 eV higher, is at (0.12, 0.12, 0.13), with 8 Cu at 2.12 to 2.37 Å. Energies are counted from the interstitial's lowest form. The interstitial's lowest hops are one from form B to form B, of 0.95 Å, with its saddle at 0.93 eV; one from form C to form C, in which 2 atoms move together, by 2.42 and 2.42 Å, at 1.99 eV; one from form B to form B, of 3.93 Å along ⟨111⟩, at 2.43 eV; one from form B to form C, in which 2 atoms move together, by 3.67 and 1.62 Å, at 2.44 eV; one from form B to form C, in which 2 atoms move together, by 2.92 and 1.62 Å, at 2.45 eV. Of 22 candidate hops, 5 were followed to a saddle. As the potential relaxes them, without DFT, the hops that it followed to a saddle cross the crystal in all three directions at 1.99 eV, which is at best an upper limit. That figure doesn't count as a value. As the potential relaxes it, a form of the interstitial has equivalent places 0.7 Å apart, which the search counts as one. No saddle was sought for the step between them, so if the path needs that step, the barrier may be higher. Halfway along, and roughly relaxed by the potential in the smaller cell, one hop whose saddle wasn't reached lies at 0.35 eV. The search broke down there, so that is no result. Every barrier, place, length and energy here, but the perfect crystal's, comes from structures that the learned potential relaxed and DFT didn't. Fixed settings of the search for hops, unless a run says otherwise: BFGS relaxes the defect's forms to 0.015 eV/Å or for 150 steps, whichever comes first. Each hop is first relaxed halfway along, in up to 5 of the roomiest ways past the atoms in between. Only hops that may bear on a barrier, and a few more, get a band, by one of those ways. Another way gets one only if its middle lies below that band's top, so a lower way can be missed. A band starts with 5 to 9 images between its ends, and has springs of 1 eV/Å² and the improved tangent. FIRE moves it to 0.3 eV/Å or for 25 steps, and then, with its top image climbing and looser limits for the others, to 0.04 eV/Å or for 80 steps. A band that passes a resting place is split there. A top image that hasn't settled is then moved on its own, by BFGS. A hop is given up if its ends relax to other places, if over 0.12 eV/Å is left on its top image, or if an atom jumps over 2.2 Å between images. In a larger cell BFGS relaxes each form and saddle to 0.01 eV/Å or for 110 steps, with a saddle kept from moving along its band. Any band still running 120 minutes into the search is stopped, and so is any relaxation at 180 minutes. Within one search, any second potential only recalculates the energies, with no atom moved, and its figures aren't given here.", "The remaining notes are on the crystal's structure and ground state.", "DFT often gives a metal weak moments that the real one lacks, so this one's may not be real."]}, "run_times": {"this_calculation": ["The learned potential PET-OMat, relaxations and nudged elastic bands for an interstitial's hops, then single points of the smaller cell in MACE-MPA-0 (113 atoms, at least 5 paths, minima and saddles relaxed again with 225 atoms): 55 min on 16 vCPUs (AMD EPYC)."]}}